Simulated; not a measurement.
{"formula": "Mg2Pd2Si3", "space_group": "C2/m", "property": "optical response and colour of a metal", "method": {"name": "r²SCAN", "program": "dft", "known_error": "In our tests on 21 metals, its reflectance near 633 nm missed the measured one by 4 percentage points in the median, but by 19 to 28 in copper, TiN and AuAl₂, and in an earlier test by 38 in VN."}, "notes": ["The spectrum is that of independent particles, without local fields or spin–orbit coupling. The free electrons' damping isn't calculated, but taken as 0.1 eV. The transitions between bands are smeared by 0.1 eV, and their lifetimes, which would smooth peaks and dips, are left out.", "A reflectance is a flat surface's at normal incidence, and the colour is that of its mirror reflection in daylight. They and ε are means over polarisations. The film is free-standing and has that mean ε, and the sunlight is AM1.5G. The sphere is far smaller than the wavelength, and a value for a range is a mean over photon energy. The dip is the lowest clear local minimum from 390 to 750 nm, and its place is only rough.", "The lowest plasmon is taken as the first energy at which ε₁ rises through zero with an ε₂ under 2, or under 5 if that zero is sharp. The strongest peak of energy loss can lie far higher. Over 8 eV ε₁ often grazes zero, so the plasmon can be many eV wide, and another zero could have counted. Its energy hasn't been tested against measurement."], "structure": {"cell": {"a": 9.49, "b": 4.05, "c": 6.391, "beta": 115.25}, "sites": [["Mg", "4i", 0.3402, 0, 0.2042], ["Pd", "4i", 0.3669, 0, 0.7752], ["Si", "2a", 0, 0, 0], ["Si", "4i", 0.1083, 0, 0.4492]], "relaxed_in": "r²SCAN", "starting_structure": "a calculated one from the Alexandria database"}, "values": {"unscreened_plasma_energy_of_free_electrons_eV": 5.61, "least_unscreened_plasma_energy_over_polarisations_eV": 5.35, "polarisation_of_plasmon_and_onset": "none, as they are those of the mean ε", "lowest_plasmon_eV": 17.46, "interband_onset_eV": null, "reflectance_percent": {"450 nm": 55, "550 nm": 54, "633 nm": 53, "650 nm": 54}, "permittivity_at_633_nm": {"ε1": -0.03, "ε2": 19}, "dip_in_reflectance": {"wavelength_nm": 600, "reflectance_percent": 52}, "interband_ε2": {"0.5 eV": 24, "0.75 eV": 32, "1 eV": 34, "1.25 eV": 23, "1.5 eV": 20, "2 eV": 18, "3 eV": 15, "5 eV": 6.9}, "plasmonic_quality_−ε1/ε2_at_633_nm": 0.0, "colour_CIELAB": {"L*": 79, "a*": -2, "b*": -1, "C*": 2}, "sunlight_absorbed_by_an_opaque_piece_percent": 39, "daylight_through_a_10_nm_film_percent": 22, "width_of_hyperbolic_range_eV": 0.0, "absorption_of_a_small_sphere_in_water_um2_per_um3": {"400 to 700 nm": 15, "700 to 1350 nm": 5.8}, "mean_interband_ε2_from_800_to_2500_nm": 28}, "ground_state": {"method": "r²SCAN", "program": "dft", "energy_above_hull_meV_per_atom": 108, "magnetic_order": "none"}, "notes_on_the_results": {"notes": ["The free electrons' plasma energy is 5.61 eV (5.8 along b, 5.7 nearly perpendicular to the bc plane and 5.4 at 9° from c). The mean ε₁ first rises through zero at 1.96 eV, but with an ε₂ of 19 that is too damped to count as a plasmon. The lowest zero that is sharp, or has little loss, is the plasmon at 17.46 eV.", "Up to 8 eV, the mean ε₂ of the transitions between bands has a local peak of 37 at 0.9 eV. It is already over 1 at 0.3 eV, the lowest energy that is looked at, so no onset is given. A clear window, in which it stays under 1 just above the plasmon, is looked for only where the plasmon lies under 5 eV.", "At 633 nm, by axis, ε is −5.3 + 17i at 26° from c, 0.32 + 18i along b and 4.9 + 21i at 51° from a. Depending on the polarisation, the reflectance runs from 52 to 57%, a contrast of 5 points.", "The absorption of a small sphere of it in water has no strong, clear peak between 0.5 and 5 eV, but rises to 75 μm² per μm³ by 5 eV. The sphere's plasmon needs ε₁ near −3.5 and a small ε₂.", "From 1.30 eV to 2.39 eV, ε₁ is negative for one polarisation and positive for another. But to count as hyperbolic it has to be larger in size than ε₂ in both, and no such range is 0.05 eV wide. Within that stretch it comes nearest at 2.02 eV, where ε is −4.4 + 16i at 27° from c and 5.8 + 21i at 52° from a."]}, "run_times": {"this_property": ["r²SCAN single point with independent-particle optics (7 atoms, 525 k-points, 79 bands, k·p interpolation between the k-points): 64 s on 4 vCPUs (AMD EPYC)."]}}